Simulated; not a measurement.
{"formula": "Sr5Ga4", "space_group": "C2/m", "property": "electric field gradients and quadrupole couplings", "method": {"name": "r²SCAN", "program": "dft", "known_error": "In our tests on 74 crystals, 83 quadrupole couplings of various elements lay typically 10% from the measured ones, and within 25% four times in five, though small ones can be far off."}, "notes": ["The gradients are for atoms at rest. Vzz is the tensor's principal value of largest size. A coupling is the size of eQVzz/h, for the isotope's tabulated quadrupole moment Q (Stone, IAEA, INDC(NDS)-0833, 2021). A site's number counts its element's sites in the structure's order."], "caution": "Some of these results are doubtful; see the notes after them.", "structure": {"cell": {"a": 11.384, "b": 4.965, "c": 11.23, "beta": 112.09}, "sites": [["Sr", "2a", 0, 0, 0], ["Sr", "4i", 0.1102, 0, 0.3991], ["Sr", "4i", 0.2429, 0, 0.8241], ["Ga", "4i", 0.4078, 0, 0.3848], ["Ga", "4i", 0.4503, 0, 0.1782]], "relaxed_in": "r²SCAN", "starting_structure": "a calculated one from the Alexandria database"}, "values": {"sites": {"Sr1": {"Vzz_1e21_V_per_m2": 11.8, "asymmetry": 0.42, "isotope": "87Sr", "quadrupole_coupling_size_MHz": 86.9, "highest_NQR_line_MHz": 14.3}, "Sr2": {"Vzz_1e21_V_per_m2": 1.97, "asymmetry": 0.52, "isotope": "87Sr", "quadrupole_coupling_size_MHz": 14.6, "highest_NQR_line_MHz": 2.37}, "Sr3": {"Vzz_1e21_V_per_m2": -0.94, "asymmetry": 0.54, "isotope": "87Sr", "quadrupole_coupling_size_MHz": 6.96, "highest_NQR_line_MHz": 1.13}, "Ga1": {"Vzz_1e21_V_per_m2": 6.37, "asymmetry": 0.83, "Vzz_axis": "at 88° to its shortest bond (to Ga)", "isotope": "69Ga", "quadrupole_coupling_size_MHz": 26.4, "highest_NQR_line_MHz": 14.6}, "Ga2": {"Vzz_1e21_V_per_m2": 4.66, "asymmetry": 0.82, "Vzz_axis": "at 84° to its shortest bond (to Ga)", "isotope": "69Ga", "quadrupole_coupling_size_MHz": 19.3, "highest_NQR_line_MHz": 10.6}}}, "ground_state": {"method": "r²SCAN", "program": "dft", "energy_above_hull_meV_per_atom": 51, "magnetic_order": "none"}, "notes_on_the_results": {"notes": ["By Löwdin's projections, Ga1's p orbital along the axis of Vzz holds 0.72 electrons, and the two across it 0.83 each on average; Ga2's p orbital along the axis of Vzz holds 0.80 electrons, and the two across it 0.84 each on average. These counts move charge from anions to cations, so they compare only between sites with like neighbours, and to about 0.03 electron. In our tests an imbalance of under 0.2 electron followed the gradient poorly.", "At Sr1, Sr2 and Sr3, a coarser mesh of k-points may change the gradient by up to a quarter, or by 0.04 × 10²¹ V/m² where it is small.", "Where the asymmetry is near 1, Vzz's sign and axis say little."]}, "run_times": {"this_property": ["r²SCAN single point with electric field gradients, 2 runs (9 atoms): 20 s (675 k-points) and 34 s (1,512 k-points) on 16 vCPUs (AMD EPYC).", "r²SCAN single point (9 atoms, 300 k-points): 13 s on 16 vCPUs (AMD EPYC).", "Together these used 18 vCPU-minutes."]}}